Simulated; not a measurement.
{"formula": "C38H30Cl2O2P2Ru", "space_group": "P-1", "property": "refractive index and optical absorption", "method": {"name": "r²SCAN+rVV10 by independent particles, moved to HSE06's gap, without excitons, local fields, phonons or spin–orbit coupling", "program": "dft", "known_error": "In our tests on three crystals of molecules or rare-gas atoms the refractive index was 6 to 9% too high, partly because their relaxed cells are denser than the measured ones."}, "notes": ["If this gap lies between the filled and the empty d levels of Ru, excitations within that shell can absorb light far below it.", "The onsets rest on HSE06's gap, which is too narrow in such crystals, and leave out excitons, which lower a real edge and so take back much of that error, or reverse it. In our two tests, that gap lay 0.3 and 0.4 eV above the measured edge of absorption.", "Coordinates of k are in the reciprocal axes of the conventional cell.", "The remaining notes are on the crystal's structure and ground state.", "In a crystal of molecules, the gap in r²SCAN+rVV10 was typically 35 to 45% narrower than by G₀W₀ in our tests."], "caution": "Some of these results are doubtful; see the notes after them.", "values": {"refractive_index_at_long_wavelengths": 1.83, "electronic_permittivity": 3.36, "refractive_index_at_589_nm": 1.88, "refractive_index_at_589_nm_by_polarisation": {"at 33° from c": 1.82, "at 48° from b": 1.86, "at 40° from a": 1.97}, "birefringence_at_long_wavelengths": 0.137, "birefringence_at_589_nm": 0.151, "abbe_number": 23, "onset_of_direct_absorption_at_1_per_μm_eV": 4.36, "onset_above_band_gap_eV": 0.44, "onset_of_direct_absorption_at_10_per_μm_eV": 4.41, "direct_absorption_at_589_nm_per_μm": 0, "efficiency_of_an_ideal_solar_cell_0.5_μm_thick_by_direct_absorption_percent": 0.0}, "structure": {"cell": {"a": 8.769, "b": 10.354, "c": 10.63, "alpha": 107.51, "beta": 111.6, "gamma": 101.98}, "sites": [["Ru", "1a", 0, 0, 0], ["H", "2i", 0.0044, 0.6328, 0.1581], ["H", "2i", 0.004, 0.3805, 0.4605], ["H", "2i", 0.049, 0.0749, 0.722], ["H", "2i", 0.1221, 0.4635, 0.2479], ["H", "2i", 0.202, 0.1762, 0.6025], ["H", "2i", 0.2574, 0.5347, 0.7066], ["H", "2i", 0.3122, 0.442, 1.0052], ["H", "2i", 0.332, 0.782, 0.7426], ["H", "2i", 0.3383, 0.2031, 0.3121], ["H", "2i", 0.3969, 0.8637, 1.0014], ["H", "2i", 0.4222, 0.0826, 0.5533], ["H", "2i", 0.4096, 0.65, 0.4377], ["H", "2i", 0.4829, 0.8847, 0.6226], ["H", "2i", 0.5131, 0.6936, 0.0872], ["H", "2i", 0.4484, 0.4788, 0.2415], ["C", "2i", 0.0171, 0.5705, 0.8245], ["C", "2i", 0.0835, 0.4752, 0.8752], ["C", "2i", 0.1293, 0.7103, 0.867], ["C", "2i", 0.1445, 0.0326, 0.7013], ["C", "2i", 0.1327, 0.9325, 0.1389], ["C", "2i", 0.1329, 0.3751, 0.4817], ["C", "2i", 0.1545, 0.2796, 0.3698], ["C", "2i", 0.179, 0.9212, 0.7419], ["C", "2i", 0.2304, 0.09, 0.6331], ["C", "2i", 0.262, 0.5184, 0.9684], ["C", "2i", 0.2753, 0.4614, 0.6206], ["C", "2i", 0.3081, 0.7546, 0.9642], ["C", "2i", 0.3019, 0.868, 0.7127], ["C", "2i", 0.32, 0.2717, 0.4003], ["C", "2i", 0.3531, 0.0369, 0.6049], ["C", "2i", 0.3739, 0.6583, 0.0136], ["C", "2i", 0.3876, 0.9261, 0.6444], ["C", "2i", 0.4403, 0.4519, 0.6506], ["C", "2i", 0.4619, 0.3567, 0.5406], ["P", "2i", 0.0392, 0.8374, 0.8087], ["O", "2i", 0.2036, 0.8873, 0.2192], ["Cl", "2i", 0.2594, 0.192, 0.0557]], "relaxed_in": "r²SCAN+rVV10", "starting_structure": "a measured one from the Crystallography Open Database"}, "ground_state": {"method": "r²SCAN+rVV10", "program": "dft", "energy_above_hull_meV_per_atom": 185, "magnetic_order": "none"}, "notes_on_the_results": {"notes": ["Every transition is moved up by 1.11 eV, which makes the least direct gap 3.93 eV, as in HSE06. That is also its band gap, to within 0.02 eV.", "The transition across r²SCAN+rVV10's least direct gap, at a point near k = (−0.04, 0.3, 0.33), is forbidden or nearly so: its Kane energy 2|p|²/m is under 0.01 eV. The first transition at that point whose mean Kane energy is 1 eV or more lies 1.50 eV higher.", "Direct absorption that is under 1 per μm, but can still matter in a thick piece, begins at the least direct gap of 3.93 eV.", "Some polarisation reaches 1 per μm at 3.98 eV, but from 4.02 to 4.34 eV none does, and only at 4.74 eV do they all. The first polarisation lies at 18° from c and the last at 25° from c, 44° apart. In between, the strongest absorption falls back to 0.07 per μm, at 4.25 eV.", "Up to 11 eV, the mean ε₂, smoothed by 0.1 eV, has peaks of 1.5 at 4.8 eV and 7.4 at 6.4 eV.", "A weaker band lies below the main absorption, and the onset at 1 per μm may be either's.", "The remaining notes are on the crystal's structure and ground state.", "Its volume ends 5% smaller than in the measured structure from which it began. The calculation leaves out thermal and zero-point expansion."]}, "run_times": {"this_property": ["HSE06 single point with band energies (75 atoms, 12 k-points, bands at 7 k-points): 75 s on 32 vCPUs (Intel Xeon).", "r²SCAN+rVV10 single point with independent-particle optics (75 atoms, 36 k-points, 310 bands, k·p interpolation between the k-points): 2.3 min on 16 vCPUs (Intel Xeon).", "r²SCAN+rVV10 single point with independent-particle optics (75 atoms, 36 k-points, 1 k-point for the optics, 112 empty bands): 81 s on 16 vCPUs (Intel Xeon).", "Together these used 98 vCPU-minutes."]}}